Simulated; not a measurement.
{"material": "amorphous SiO₂/largely crystalline HfO₂ with an oxide layer of 75% Zr and 25% Ta", "family": "dipole layers between amorphous silica and largely crystalline hafnia", "design": {"dopant": "Zr", "codopant": "Ta", "share": 25}, "added_cations_1e14_per_cm2": {"Ta": 1.81, "Zr": 5.44}, "method": "Learned potentials made this structure. NEP89 quenched the two films, and PET-MAD relaxed them, and then, with every mass set to 25 u, melted the middle of the stack at 5000 K, held it at 3200 K for 4.5 ps, cooled it to 1400 K in 9 ps and then to 100 K, and relaxed it. r²SCAN at 500 eV (PAW, Γ point, dipole correction) then relaxed it for up to 12 steps, towards 0.12 eV/Å. Atoms tagged 0 stayed where the potentials put them, and those tagged 2 moved as one body. The undoped stacks' and crystalline oxides' values were calculated beforehand in the DFT code, with the same PAW files. A threshold shift is the vacuum step of a blank, which is the same stack with a layer of HfO₂, less this stack's.", "check_against_measurements": "This method missed its check: for six elements, differences between mean shifts were 0.32 V off, where 0.25 was allowed and predicting no change gives 0.44. That supports a large change's direction, and not its size. The other quantities are unchecked. No measured shift was compared for Zr.", "limits": "There is no silicon channel, gate metal or fixed charge, and the layer was put at the interface by hand. The potentials have no explicit long-range electrostatics. PET-MAD's energies favour large dipoles more than r²SCAN's do, so it probably exaggerates differences between layers. The slab's free faces can set its gap. The melt's height is fixed by an assumed volume for each oxide, which the added thickness mostly repeats.", "note": "This is one small glass. Its step scatters from glass to glass by 0.6 to 1.2 V, depending on the layer, so only the mean of many is a prediction. A state's shares are as the DFT code divides it among the atoms, and another division would give other shares.", "zero_of_the_shifts": "The blank only adds HfO₂ to HfO₂, which should shift nothing, yet its vacuum step lies 0.26 ± 0.05 V from that of the stack with no layer, for an unknown cause. So the zero of these shifts is unsure by about that much, and those from the blank were mostly more negative than the measured ones. This layer's mean shift is negative from the blank and positive from the stack with no layer, so the calculation doesn't show which way it moves a threshold.", "threshold_shift_of_all_cells_V": {"mean": -0.126, "standard_error": 0.059, "cells": 127, "mean_from_the_stack_with_no_layer": 0.139}, "r2SCAN": {"vacuum_step_hafnia_less_silica_eV": -2.512, "slab_gap_eV": 3.765, "highest_filled_state_shares": {"Si": 0.03, "O": 0.95, "Hf": 0.0, "Zr": 0.02, "Ta": 0.0}, "lowest_empty_state_shares": {"Si": 0.0, "O": 0.39, "Hf": 0.6, "Zr": 0.01, "Ta": 0.0}, "threshold_shift_V": 0.49, "largest_force_left_eV_per_angstrom": 0.027, "dopants": {"Ta": {"effective_coordination_number": 4.31, "oxygen_bond_angstrom": 1.903, "share_of_its_oxygens_on_Si": 0.12, "share_of_its_oxygens_on_Hf": 0.25}, "Zr": {"effective_coordination_number": 4.96, "oxygen_bond_angstrom": 2.067, "share_of_its_oxygens_on_Si": 0.32, "share_of_its_oxygens_on_Hf": 0.4}}, "Si_O_Si_bridges": 43, "oxygens_on_one_Si": 10, "O_O_bonds": 0}, "structure_from_the_learned_potentials": {"cell_angstrom": [10.5, 10.5, 29.0], "elements": "Si O Si O Si O Si Si O O O Si O Si O O O Si O O O O Si O Si O O O O Si O O O O O O Si Si Si Si Si O O O O O Si O O O O O O O O O Si O O O Si Si O O O Si O Si O O Si Si O O Hf Hf O O Hf O Hf O O O O Hf Hf O Hf O Hf O O Hf O O O O O Hf O Hf O O O O Hf O O O O Hf O O Hf O O Hf Hf O O Hf O Hf Hf O Hf O O O Hf O O O Hf O O O O O O Hf Hf O O O O O O O O O Zr O Zr O O Zr Zr O O Ta Ta Zr O O O Zr O", "tags": "0101000011111101111111011001100100101110100001111000001000010100110100101212211221211221122211122111212111112212111122111222121212212212221212221111111111111111111111111", "positions_angstrom": [[3.743, 9.258, 7.104], [5.173, 3.216, 10.956], [0.996, 9.025, 6.263], [3.502, 1.397, 10.46], [5.669, 6.847, 7.27], [3.729, 0.395, 7.318], [1.188, 6.043, 5.943], [9.689, 3.949, 5.712], [7.781, 9.882, 12.221], [2.19, 8.118, 12.825], [1.633, 6.132, 14.859], [8.748, 1.153, 9.181], [1.911, 7.627, 10.297], [1.462, 4.146, 10.746], [6.398, 7.084, 8.695], [4.346, 6.864, 11.612], [9.015, 6.221, 14.242], [5.409, 3.26, 12.561], [0.316, 4.688, 9.734], [9.072, 10.291, 9.98], [5.551, 4.843, 12.866], [0.885, 2.671, 11.163], [3.985, 4.706, 6.065], [9.492, 4.046, 12.354], [2.702, 0.145, 10.995], [5.349, 4.508, 5.139], [6.988, 3.467, 6.973], [8.874, 2.339, 10.29], [10.288, 9.074, 12.173], [10.188, 5.199, 8.378], [9.614, 4.097, 7.339], [6.494, 10.368, 14.872], [8.946, 6.193, 8.662], [3.477, 3.138, 6.303], [1.541, 5.124, 12.027], [4.702, 2.614, 8.385], [3.922, 2.609, 15.147], [5.809, 6.232, 12.063], [4.055, 2.798, 9.886], [4.295, 1.884, 7.0], [9.804, 2.662, 11.61], [2.595, 9.152, 5.955], [4.532, 5.652, 7.315], [8.241, 4.316, 5.007], [0.747, 9.041, 7.873], [2.854, 3.898, 9.924], [3.086, 7.885, 11.46], [8.444, 7.924, 10.506], [6.696, 2.361, 12.879], [8.18, 1.117, 5.968], [0.695, 7.567, 5.596], [9.844, 1.242, 7.978], [0.072, 10.287, 5.774], [0.232, 5.026, 5.126], [1.583, 10.214, 9.905], [2.716, 5.594, 5.54], [6.854, 4.629, 5.821], [5.634, 1.477, 6.188], [7.288, 1.22, 8.379], [1.891, 0.256, 12.407], [9.772, 1.103, 6.326], [8.918, 9.287, 11.25], [5.046, 8.304, 6.768], [3.22, 8.6, 8.497], [6.869, 5.968, 10.846], [7.703, 6.762, 9.654], [6.85, 6.189, 6.331], [1.757, 8.803, 9.141], [0.929, 5.877, 7.554], [10.278, 2.436, 5.528], [1.172, 9.389, 13.006], [7.044, 1.832, 6.883], [9.084, 9.836, 18.294], [2.939, 3.028, 21.981], [5.542, 1.404, 17.866], [1.69, 6.52, 23.567], [5.793, 4.774, 23.991], [1.132, 6.63, 18.259], [2.785, 10.062, 19.705], [0.544, 4.771, 23.993], [1.691, 3.022, 23.567], [3.946, 1.162, 20.4], [8.188, 3.022, 21.981], [9.227, 1.197, 20.323], [5.187, 2.085, 16.038], [9.602, 8.27, 22.463], [6.94, 3.023, 23.568], [3.667, 0.259, 17.924], [2.849, 2.927, 19.901], [0.546, 8.271, 23.987], [4.353, 8.274, 22.463], [5.467, 10.024, 22.177], [6.7, 1.278, 19.72], [5.015, 8.009, 17.568], [4.229, 3.004, 18.473], [0.546, 1.273, 23.99], [8.187, 6.525, 21.98], [1.49, 1.424, 19.582], [6.757, 3.391, 18.118], [5.334, 4.769, 18.72], [2.986, 4.776, 23.939], [7.687, 6.653, 19.931], [0.216, 6.519, 22.177], [6.73, 4.774, 20.212], [3.922, 8.275, 19.495], [1.515, 8.259, 20.203], [7.736, 10.024, 19.928], [9.068, 10.412, 15.054], [0.218, 3.023, 22.177], [2.937, 10.022, 21.979], [6.257, 6.561, 18.393], [9.603, 4.77, 22.464], [4.016, 4.868, 20.327], [9.397, 2.909, 18.412], [10.336, 1.058, 18.489], [6.717, 8.385, 20.193], [8.237, 1.276, 23.939], [1.689, 10.021, 23.564], [10.496, 8.227, 18.855], [9.263, 8.33, 20.414], [1.217, 9.788, 18.183], [9.603, 1.273, 22.463], [5.795, 1.272, 23.992], [6.939, 6.523, 23.566], [7.931, 3.018, 19.886], [2.988, 8.273, 23.938], [2.631, 6.522, 19.693], [2.987, 1.274, 23.932], [3.741, 6.065, 17.978], [8.234, 4.774, 23.936], [4.353, 4.774, 22.464], [9.291, 4.73, 20.272], [8.238, 8.273, 23.939], [8.187, 10.024, 21.982], [10.324, 4.984, 18.474], [5.467, 3.023, 22.179], [2.938, 6.523, 21.98], [5.796, 8.275, 23.99], [9.112, 6.674, 18.487], [0.214, 10.022, 22.177], [3.58, 4.123, 15.684], [4.355, 1.273, 22.461], [6.941, 10.023, 23.568], [5.466, 6.525, 22.176], [3.719, 9.371, 11.161], [0.873, 3.332, 14.323], [7.655, 8.014, 16.106], [5.169, 6.915, 15.812], [7.065, 4.876, 15.699], [9.684, 1.399, 12.685], [9.778, 4.588, 16.631], [6.15, 9.742, 17.727], [0.284, 5.087, 13.638], [6.483, 7.106, 13.272], [2.291, 10.239, 16.376], [7.579, 1.254, 17.066], [3.226, 8.446, 16.539], [3.261, 6.067, 15.852], [7.765, 0.862, 13.518], [4.229, 2.709, 13.543], [1.583, 4.477, 19.47], [7.333, 6.557, 14.899], [7.668, 9.977, 16.204], [0.237, 1.546, 14.6], [8.815, 2.375, 14.883], [0.504, 1.209, 16.623], [1.103, 9.857, 14.582], [8.201, 3.371, 16.443], [2.785, 1.431, 15.341]]}, "structure_after_r2SCAN": {"cell_angstrom": [10.5, 10.5, 29.0], "elements": "Si O Si O Si O Si Si O O O Si O Si O O O Si O O O O Si O Si O O O O Si O O O O O O Si Si Si Si Si O O O O O Si O O O O O O O O O Si O O O Si Si O O O Si O Si O O Si Si O O Hf Hf O O Hf O Hf O O O O Hf Hf O Hf O Hf O O Hf O O O O O Hf O Hf O O O O Hf O O O O Hf O O Hf O O Hf Hf O O Hf O Hf Hf O Hf O O O Hf O O O Hf O O O O O O Hf Hf O O O O O O O O O Zr O Zr O O Zr Zr O O Ta Ta Zr O O O Zr O", "tags": "0101000011111101111111011001100100101110100001111000001000010100110100101212211221211221122211122111212111112212111122111222121212212212221212221111111111111111111111111", "positions_angstrom": [[3.743, 9.258, 7.104], [5.191, 3.236, 10.902], [0.996, 9.025, 6.263], [3.538, 1.375, 10.504], [5.669, 6.847, 7.27], [3.729, 0.395, 7.318], [1.188, 6.043, 5.943], [9.689, 3.949, 5.712], [7.719, 9.848, 12.084], [2.166, 8.026, 12.765], [1.37, 6.111, 14.774], [8.736, 1.1, 9.144], [1.857, 7.622, 10.25], [1.43, 4.095, 10.739], [6.398, 7.084, 8.695], [4.274, 6.762, 11.463], [8.78, 6.089, 14.091], [5.33, 3.235, 12.512], [0.302, 4.65, 9.722], [9.067, 10.209, 9.887], [5.499, 4.824, 12.84], [0.848, 2.614, 11.134], [3.985, 4.706, 6.065], [9.381, 3.951, 12.276], [2.709, 0.122, 10.994], [5.349, 4.508, 5.139], [6.988, 3.467, 6.973], [8.829, 2.276, 10.252], [10.246, 8.992, 12.072], [10.188, 5.199, 8.378], [9.614, 4.097, 7.339], [6.356, 10.206, 14.67], [8.946, 6.193, 8.662], [3.477, 3.138, 6.303], [1.459, 5.064, 12.027], [4.702, 2.614, 8.385], [3.685, 2.501, 14.943], [5.739, 6.175, 11.947], [4.05, 2.777, 9.876], [4.295, 1.884, 7.0], [9.762, 2.581, 11.546], [2.595, 9.152, 5.955], [4.532, 5.652, 7.315], [8.241, 4.316, 5.007], [0.747, 9.041, 7.873], [2.831, 3.851, 9.939], [3.052, 7.829, 11.39], [8.406, 7.842, 10.514], [6.58, 2.321, 12.914], [8.18, 1.117, 5.968], [0.695, 7.567, 5.596], [9.844, 1.242, 7.978], [0.072, 10.287, 5.774], [0.232, 5.026, 5.126], [1.609, 10.234, 9.874], [2.716, 5.594, 5.54], [6.854, 4.629, 5.821], [5.634, 1.477, 6.188], [7.288, 1.22, 8.379], [1.849, 0.17, 12.389], [9.772, 1.103, 6.326], [8.882, 9.232, 11.164], [5.046, 8.304, 6.768], [3.22, 8.6, 8.497], [6.841, 5.867, 10.788], [7.686, 6.705, 9.631], [6.85, 6.189, 6.331], [1.754, 8.815, 9.119], [0.929, 5.877, 7.554], [10.278, 2.436, 5.528], [1.116, 9.274, 12.906], [7.044, 1.832, 6.883], [8.764, 9.6, 17.99], [2.444, 2.776, 21.69], [5.262, 1.189, 17.602], [1.196, 6.268, 23.277], [5.299, 4.523, 23.701], [0.77, 6.408, 18.001], [2.385, 9.817, 19.47], [0.049, 4.519, 23.703], [1.196, 2.771, 23.277], [3.503, 0.924, 20.15], [7.694, 2.77, 21.691], [8.804, 0.946, 20.023], [4.947, 1.897, 15.786], [9.107, 8.019, 22.173], [6.446, 2.771, 23.277], [3.426, 0.001, 17.729], [2.455, 2.682, 19.612], [0.051, 8.019, 23.697], [3.858, 8.023, 22.172], [4.973, 9.772, 21.887], [6.288, 1.057, 19.484], [4.743, 7.85, 17.468], [3.88, 2.727, 18.222], [0.051, 1.021, 23.7], [7.693, 6.274, 21.69], [1.092, 1.184, 19.318], [6.404, 3.16, 17.847], [4.945, 4.511, 18.445], [2.492, 4.524, 23.649], [7.305, 6.376, 19.634], [-0.278, 6.267, 21.887], [6.302, 4.507, 19.949], [3.54, 8.038, 19.358], [1.088, 8.02, 19.956], [7.311, 9.763, 19.58], [8.926, 10.221, 14.915], [-0.276, 2.771, 21.887], [2.442, 9.77, 21.689], [5.918, 6.274, 18.114], [9.108, 4.519, 22.174], [3.596, 4.613, 20.044], [9.06, 2.722, 18.158], [9.959, 0.856, 18.201], [6.293, 8.117, 19.839], [7.743, 1.024, 23.648], [1.194, 9.769, 23.274], [10.123, 7.993, 18.576], [8.825, 8.109, 20.11], [0.896, 9.543, 17.92], [9.108, 1.022, 22.173], [5.3, 1.021, 23.702], [6.444, 6.272, 23.276], [7.536, 2.772, 19.599], [2.493, 8.021, 23.647], [2.231, 6.279, 19.428], [2.492, 1.023, 23.642], [3.407, 5.884, 17.752], [7.74, 4.522, 23.645], [3.858, 4.522, 22.174], [8.856, 4.511, 20.0], [7.743, 8.022, 23.649], [7.692, 9.773, 21.692], [9.967, 4.762, 18.21], [4.972, 2.772, 21.888], [2.443, 6.272, 21.69], [5.301, 8.024, 23.7], [8.755, 6.428, 18.226], [-0.28, 9.77, 21.887], [3.392, 4.011, 15.524], [3.86, 1.021, 22.171], [6.446, 9.771, 23.278], [4.972, 6.273, 21.886], [3.698, 9.321, 11.154], [0.755, 3.287, 14.25], [7.514, 7.822, 15.958], [4.976, 6.848, 15.663], [6.798, 4.716, 15.495], [9.64, 1.297, 12.587], [9.493, 4.389, 16.361], [5.944, 9.553, 17.564], [0.092, 5.026, 13.561], [6.346, 7.131, 13.123], [2.057, 10.056, 16.205], [7.356, 1.061, 16.873], [2.976, 8.239, 16.392], [3.06, 5.984, 15.64], [7.664, 0.768, 13.421], [4.047, 2.68, 13.356], [1.199, 4.24, 19.197], [7.095, 6.419, 14.738], [7.517, 9.771, 16.01], [0.21, 1.483, 14.433], [8.717, 2.202, 14.741], [0.337, 1.066, 16.454], [0.957, 9.675, 14.478], [7.902, 3.186, 16.193], [2.527, 1.329, 15.115]]}, "run_times": ["melt and quench of 2 cells with the learned potential PET-MAD, 64 runs (169 atoms): 3,575 to 5,745 s each on 4 vCPUs (AMD EPYC).", "r²SCAN relaxation, 128 runs (169 atoms): 101 to 1,097 s each on 16 vCPUs (AMD EPYC, Intel Xeon).", "HSE06 single point, 4 runs (169 atoms): 649 to 826 s each on 16 vCPUs (AMD EPYC, Intel Xeon)."]}